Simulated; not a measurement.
{"formula": "Sr3MgPtO6", "space_group": "R-3c", "property": "surface energy and band edges", "of": {"face": "(0 1 -1 2)", "terminations": ["O, with SrMg at 0.54 Å beneath it as cut", "O, with Sr at 0.55 Å beneath it as cut"]}, "method": {"name": "r²SCAN on a slab, with HSE06 for the band edges that are marked so", "program": "dft", "known_error": "In our tests on ten faces, ionisation energies were on average 0.4 eV off in HSE06 and 0.8 in r²SCAN, and up to 1.1 and 1.7 too low (MgO), and seven faces' affinities 0.3 and 0.4 eV off on average, and up to 0.9 and 1.2; the surface energy is untested."}, "notes": ["The band edges are the crystal's own, and leave out the face's states in the gap, which either side may hold.", "The cut breaks 18.6 Sr–O (2.47 to 2.68 Å), 6.2 Mg–O (2.16 Å) and 3.1 Pt–O (2.03 Å) bonds per nm², for the two new faces together.", "The slab's two sides differ, so its energy and stress are their means, and any pair of numbers is in the order of the terminations.", "The slab is bare and stoichiometric. A learned potential (PET-OMat) chose its cut and starting positions, from which r²SCAN relaxed it, with its middle held. A reconstruction may have been missed.", "The values leave out spin–orbit coupling.", "The remaining notes are on the crystal's structure and ground state.", "In our tests on compounds of Rh, Ir, Pd, Pt or Au with oxygen or a halogen, the gap in r²SCAN was typically 30 to 50% narrower than HSE06's, which may itself be too wide."], "values": {"mean_surface_energy_J_per_m2": 1.5, "ionisation_energy_eV": [4.35, 4.72], "electron_affinity_eV": [1.19, 1.56], "ionisation_energy_hse06_eV": [5.15, 5.51], "electron_affinity_hse06_eV": [0.66, 1.01], "filled_surface_states_above_valence_top_eV": 0.13, "empty_surface_states_below_conduction_bottom_eV": 2.07, "mean_tensile_surface_stress_averaged_over_directions_N_per_m": -0.4, "outer_atoms_move_out_from_slab_middle_A": [{"O": -0.17}, {"O": 0.01}]}, "structure": {"cell": {"a": 9.637, "c": 11.114}, "sites": [["Sr", "18e", 0.3655, 0, 0.25], ["Mg", "6a", 0, 0, 0.25], ["Pt", "6b", 0, 0, 0], ["O", "36f", 0.0211, 0.1724, 0.3841]], "relaxed_in": "r²SCAN", "starting_structure": "a measured one from the Crystallography Open Database", "slab": {"atoms": 110, "thickness_A": 23.1, "surface_cell": {"a": 6.68, "b": 9.64, "gamma": 90.0}}}, "ground_state": {"method": "r²SCAN", "program": "dft", "energy_above_hull_meV_per_atom": 0, "magnetic_order": "none"}, "notes_on_the_results": {"notes": ["Another cut of this face gives 1.56 J/m²."]}, "run_times": {"this_property": ["The learned potential PET-OMat, first guess at the structure, which DFT may not use (22 atoms): 13 s on 4 vCPUs (AMD EPYC).", "The learned potential PET-OMat, screening and relaxations of candidate slabs, 3 runs (at most 128 atoms): from 58 s (1 face) to 8.1 min (12 faces) on 16 vCPUs, summing to 12 min.", "r²SCAN relaxation in a fixed cell, 8 runs (cell with vacuum): from 26 s (66 atoms, 6 k-points, 5 steps) to 2.5 min (110 atoms, 12 k-points, 7 steps) on 16 vCPUs (AMD EPYC), summing to 8.0 min.", "r²SCAN single point, 13 runs (cell with vacuum): from 13 s (66 atoms, 4 k-points) to 88 s (110 atoms, 15 k-points) on 16 vCPUs (AMD EPYC), summing to 7.3 min.", "r²SCAN single point, 5 runs: from 12 s (22 atoms, 36 k-points) to 36 s (22 atoms, 120 k-points) on 4 vCPUs (AMD EPYC), summing to 2.2 min.", "r²SCAN single point with band energies, 4 runs (cell with vacuum): from 90 s (66 atoms, 9 k-points, bands at 20 k-points) to 2.6 min (110 atoms, 15 k-points, bands at 14 k-points) on 16 vCPUs (AMD EPYC), summing to 7.9 min.", "r²SCAN single point with band energies (22 atoms, 3×3×3 k-mesh, bands at 1 k-point): 8 s on 4 vCPUs (AMD EPYC).", "HSE06 single point with band energies (22 atoms, 3×3×3 k-mesh, bands at 3 k-points): 19 s on 16 vCPUs (AMD EPYC).", "HSE06 single point, 4 runs (cell with vacuum): from 52 s (44 atoms, 4 k-points) to 2.6 min (66 atoms, 6 k-points) on 16 vCPUs (AMD EPYC), summing to 6.4 min.", "Together these used 11 vCPU-hours.", "These runs were for 4 cuts of its faces together."]}}